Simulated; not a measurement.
{"formula": "Rb2Ca2UO6", "space_group": "C2/m", "property": "refractive index and optical absorption", "method": {"name": "r²SCAN with spin–orbit coupling, by independent particles, with the shift that would give HSE06's gap without the coupling, and without excitons, local fields or phonons", "program": "dft", "known_error": "In our tests it missed 15 measured gaps of compounds of Tl, Pb or Bi by 0.4 eV on average, mostly too low, and eight refractive indices were 4% too high."}, "notes": ["Each transition is smeared by 0.1 eV, which limits how well an onset is placed.", "The remaining notes are on the crystal's structure and ground state.", "Where empty 5f levels set the gap, that in r²SCAN can be far narrower than a hybrid functional's, and we haven't tested it against measurement.", "With spin–orbit coupling a gap in r²SCAN is usually too narrow, so it needn't be nearer the real one than the gap without."], "caution": "Some of these results are doubtful; see the notes after them.", "structure": {"cell": {"a": 6.042, "b": 10.266, "c": 6.891, "beta": 108.34}, "sites": [["Rb", "4g", 0, 0.175, 0], ["Ca", "4h", 0, 0.3358, 0.5], ["U", "2c", 0, 0, 0.5], ["O", "4i", 0.2334, 0, 0.3313], ["O", "8j", 0.2055, 0.1526, 0.6676]], "relaxed_in": "r²SCAN", "starting_structure": "a calculated one from the Alexandria database"}, "values": {"refractive_index_at_long_wavelengths": 1.76, "electronic_permittivity": 3.11, "refractive_index_at_589_nm": 1.79, "refractive_index_at_589_nm_by_polarisation": {"perpendicular to the ab plane": 1.74, "along a": 1.81, "along b": 1.83}, "birefringence_at_long_wavelengths": 0.08, "birefringence_at_589_nm": 0.088, "abbe_number": 36, "onset_of_direct_absorption_at_1_per_μm_eV": 4.24, "onset_above_band_gap_eV": 0.36, "onset_of_direct_absorption_at_10_per_μm_eV": 5.42, "direct_absorption_at_589_nm_per_μm": 0, "efficiency_of_an_ideal_solar_cell_0.5_μm_thick_by_direct_absorption_percent": 0.0}, "ground_state": {"method": "r²SCAN", "program": "dft", "energy_above_hull_meV_per_atom": 34, "magnetic_order": "none"}, "notes_on_the_results": {"notes": ["Every transition is moved up by 1.64 eV, which without the coupling would make the least direct gap 4.21 eV, as in HSE06. The coupling narrows r²SCAN's least direct gap by 0.32 eV, to 2.25 eV, which the shift makes 3.89 eV. It narrows r²SCAN's band gap by 0.33 eV, and the same change turns the 4.21 eV in HSE06 into 3.88 eV.", "Direct absorption that is under 1 per μm, but can still matter in a thick piece, begins at the least direct gap of 3.89 eV.", "Some polarisation reaches 1 per μm at 4.15 eV, and at 4.65 eV all of them do, a spread of 0.50 eV. The first polarisation lies along b and the last at 23° from c, 90° apart. In between, the strongest absorption falls back to 1.0 per μm, at 4.38 eV.", "Up to 11 eV, the mean ε₂, smoothed by 0.1 eV, has peaks of 2.3 at 5.8 eV, 2.0 at 7.0 eV, 4.3 at 7.8 eV and 3.5 at 8.9 eV.", "Without the coupling, by the same functional and shift, absorption would reach 1 per μm at 4.94 eV, which is 0.73 eV above its band gap of 4.21 eV; the spread between polarisations would be 0.16 eV; the index at 589 nm would be 1.80; the Abbe number would be 35.5; a film's efficiency would be 0.0%.", "With an empty 5f shell, the real absorption can begin far under HSE06's gap. UO₃'s begins about 1 eV under it (Wei et al., Chem. Sci. 16, 6744, 2025), and uranyl salts absorb from 2.5 eV (Skrodzki et al., Sci. Rep. 8, 11629, 2018), though our HSE06 gives UO₂F₂ a gap of 5.0 eV. r²SCAN misplaces the f levels of uranium, so the transitions from or to them are unreliable."]}, "run_times": {"this_property": ["r²SCAN single point (11 atoms, 48 k-points): 8 s on 4 vCPUs (Intel Xeon).", "HSE06 single point with band energies (11 atoms, 48 k-points, bands at 4 k-points): 64 s on 16 vCPUs (Intel Xeon).", "r²SCAN+SOC single point with band energies (11 atoms, 48 k-points, with a search for the band edges over many further k-points): 13 s on 16 vCPUs (Intel Xeon).", "r²SCAN+SOC single point with independent-particle optics (11 atoms, 100 k-points, 2,700-point k-mesh for the optics, 126 empty bands): 39 min on 32 vCPUs (Intel Xeon).", "r²SCAN single point with independent-particle optics (11 atoms, 100 k-points, 2,700-point k-mesh for the optics, 107 bands): 2.0 min on 16 vCPUs (Intel Xeon).", "r²SCAN single point with independent-particle optics (11 atoms, 100 k-points, 107 bands, k·p interpolation between the k-points): 71 s on 4 vCPUs (Intel Xeon).", "Together these used 22 vCPU-hours."]}}